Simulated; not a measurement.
{"material": "amorphous SiO₂/largely crystalline HfO₂ with an oxide layer of 50% Gd and 50% La, at 10.9×10¹⁴ cations/cm²", "family": "thinner and thicker dipole layers between amorphous silica and largely crystalline hafnia", "design": {"dopant": "Gd", "codopant": "La", "share": 50, "cations": 12}, "added_cations_1e14_per_cm2": {"Gd": 5.44, "La": 5.44}, "method": "Learned potentials made this structure. NEP89 quenched the two films, and PET-MAD relaxed them, and then, with every mass set to 25 u, melted the middle of the stack at 5000 K, held it at 3200 K for 4.5 ps, cooled it to 1400 K in 9 ps and then to 100 K, and relaxed it. r²SCAN in VASP at 420 eV (PAW, Γ point, dipole correction) then relaxed it for up to 12 steps, towards 0.12 eV/Å. Atoms tagged 0 stayed where the potentials put them, and those tagged 2 moved as one body. A threshold shift is the vacuum step of a blank, which is the same stack with a layer of HfO₂, less this stack's. The learned potential is poor for open 4f shells, so it melted Y in place of Gd, and only the DFT relaxation tells the two apart. There Gd is trivalent, with its 4f electrons held in the core, so their levels are left out of the gap. Our DFT code has no PAW file of Eu, Gd or Yb with 4f in the core, so VASP calculated these cells. The undoped ones are our DFT code's. The blank's layer has as many cations as this one. What HSE06 adds to the blank is taken from a blank with eight. No cell was tested for whether bonds still join the silica to the hafnia.", "check_against_measurements": "At this dose the method failed its check. With La, Al and Y, mean shifts from the blank were 0.37 V off, where predicting no shift gives 0.29, though the three came out in the measured order. From the stack with no layer, which wasn't the check's zero, they were 0.20 V off. The measured values were interpolated or scaled from other doses, and the other elements and quantities are unchecked at this one. Measured with Gd alone, in other stacks: about −0.35 V from a cap of unknown dose, though +0.11 V without the gate's silicon overlayer (Caraveo-Frescas et al., Applied Physics Letters, 2012). Measured with La alone, in other stacks: −55 mV for each 10¹⁴/cm² (Suarez-Segovia et al., IEEE Electron Device Letters), and −0.35 V from a cap of unknown dose (Sato et al., VLSI Symposium 2008).", "limits": "There is no silicon channel, gate metal or fixed charge, and the layer was put at the interface by hand. The potentials have no explicit long-range electrostatics. PET-MAD's energies favour large dipoles more than r²SCAN's do, so it probably exaggerates differences between layers. The slab's free faces can set its gap. The melt's height is fixed by an assumed volume for each oxide, which the added thickness mostly repeats.", "note": "This is one small glass. Its step scatters from glass to glass by 0.6 to 1.2 V, depending on the layer, so only the mean of many is a prediction. A state's shares are of its weight inside VASP's PAW spheres, and another division would give other shares.", "zero_of_the_shifts": "The blank only adds HfO₂ to HfO₂, which should shift nothing, yet its vacuum step lies 0.41 ± 0.05 V from that of the stack with no layer, for an unknown cause. So the zero of these shifts is unsure by about that much, and those from the blank were mostly more negative than the measured ones.", "threshold_shift_of_all_cells_V": {"mean": -0.717, "standard_error": 0.077, "cells": 127, "mean_from_the_stack_with_no_layer": -0.307}, "r2SCAN": {"vacuum_step_hafnia_less_silica_eV": -1.627, "slab_gap_eV": 3.969, "highest_filled_state_shares": {"Si": 0.0, "O": 0.91, "Hf": 0.07, "La": 0.0, "Gd": 0.02}, "lowest_empty_state_shares": {"Si": 0.0, "O": 0.14, "Hf": 0.86, "La": 0.0, "Gd": 0.0}, "threshold_shift_V": 0.198, "largest_force_left_eV_per_angstrom": 0.087, "dopants": {"Gd": {"effective_coordination_number": 5.86, "oxygen_bond_angstrom": 2.307, "share_of_its_oxygens_on_Si": 0.71, "share_of_its_oxygens_on_Hf": 0.29}, "La": {"effective_coordination_number": 5.2, "oxygen_bond_angstrom": 2.412, "share_of_its_oxygens_on_Si": 0.66, "share_of_its_oxygens_on_Hf": 0.38}}, "Si_O_Si_bridges": 34, "oxygens_on_one_Si": 28, "O_O_bonds": 0}, "structure_from_the_learned_potentials": {"cell_angstrom": [10.5, 10.5, 31.0], "elements": "Si Si O O O Si O Si Si O O Si O O Si O O O O O O Si O O Si Si Si Si O O O Si O O O O Si O Si O O O O O Si O O O Si O O Si O Si O O Si O O O Si O Si O O O O O Si O Si O O O O Hf O Hf O Hf O O Hf O Hf Hf O O Hf O O O Hf O Hf O Hf O O O Hf O Hf O Hf Hf O Hf O O O O O O O O O O O O Hf O O O O Hf Hf O O Hf O O O Hf Hf Hf O Hf O O Hf O O O O O La O La O Gd Gd O Gd O Gd O O O Gd O La La O O La O La O O Gd O O O", "tags": "011011000100011110110110101111011001110111111100100100111010000011000100212111112222122221121212211111221112212111212121221212121222212221112211111111111111111111111111111111", "positions_angstrom": [[5.265, 9.789, 6.302], [7.549, 5.789, 9.382], [1.206, 5.578, 10.925], [4.364, 3.748, 6.707], [8.778, 5.485, 10.478], [2.373, 5.724, 12.102], [2.082, 4.79, 7.358], [4.171, 7.804, 8.315], [0.012, 1.104, 7.029], [9.787, 7.875, 18.003], [4.382, 6.175, 8.035], [0.307, 8.926, 6.037], [2.952, 1.602, 7.512], [6.355, 8.909, 15.667], [0.668, 7.233, 17.388], [0.886, 9.511, 11.774], [6.905, 0.167, 12.096], [5.263, 8.869, 7.68], [2.755, 4.439, 13.051], [10.201, 3.672, 11.589], [6.665, 4.502, 8.828], [5.061, 7.218, 10.986], [1.793, 2.931, 9.251], [0.81, 10.486, 6.141], [10.403, 2.292, 12.361], [8.231, 9.89, 6.274], [8.353, 6.386, 14.216], [4.988, 4.372, 16.674], [3.922, 6.135, 11.601], [1.269, 1.59, 11.973], [0.596, 0.721, 8.527], [7.411, 1.679, 11.871], [9.515, 5.199, 14.274], [3.448, 6.298, 5.666], [4.139, 8.991, 5.376], [3.866, 2.386, 20.08], [9.875, 1.123, 15.016], [7.278, 2.304, 10.378], [2.056, 1.378, 8.845], [0.646, 5.605, 17.219], [9.25, 8.288, 9.847], [0.185, 0.888, 16.381], [6.399, 6.63, 10.233], [3.084, 10.288, 12.723], [10.289, 4.836, 10.44], [10.054, 10.186, 14.252], [1.498, 8.148, 5.246], [10.365, 4.466, 8.834], [6.391, 9.638, 17.114], [6.758, 9.815, 5.616], [2.825, 8.132, 7.457], [6.092, 3.261, 9.75], [8.307, 6.558, 8.127], [2.994, 7.885, 5.849], [4.174, 8.045, 9.899], [2.635, 0.491, 10.086], [2.002, 0.174, 11.572], [8.932, 0.849, 6.666], [7.047, 5.574, 13.67], [9.318, 9.075, 5.348], [3.603, 5.219, 6.927], [0.397, 2.699, 6.918], [4.455, 2.186, 7.314], [5.073, 0.924, 6.476], [5.208, 3.771, 10.97], [9.076, 1.399, 12.039], [5.297, 2.321, 8.712], [10.45, 8.149, 7.456], [1.056, 3.74, 8.027], [5.55, 8.059, 12.241], [9.045, 8.014, 8.285], [8.076, 9.159, 7.707], [2.157, 5.739, 25.694], [4.141, 10.232, 20.007], [9.152, 5.739, 25.69], [9.187, 8.694, 20.452], [7.433, 4.66, 20.025], [4.049, 6.07, 21.583], [9.066, 7.218, 21.899], [7.349, 0.814, 21.625], [9.146, 2.929, 25.75], [2.151, 0.488, 25.7], [0.404, 1.78, 25.328], [0.407, 0.527, 23.744], [9.159, 3.28, 20.247], [9.159, 9.618, 24.23], [9.157, 0.49, 25.702], [0.403, 3.253, 23.942], [3.904, 7.028, 25.326], [9.12, 1.912, 21.727], [7.523, 7.399, 19.94], [5.654, 8.178, 25.753], [7.433, 6.027, 21.593], [5.65, 0.488, 25.686], [2.158, 9.0, 19.925], [7.412, 0.521, 23.744], [2.155, 4.366, 24.223], [9.122, 4.626, 22.091], [2.138, 5.282, 21.768], [9.355, 2.299, 18.45], [5.598, 3.45, 20.336], [5.659, 9.925, 22.091], [9.15, 4.364, 24.224], [7.39, 5.775, 23.744], [0.214, 5.996, 21.608], [3.85, 0.971, 21.682], [0.148, 10.262, 19.92], [5.647, 4.368, 24.227], [2.157, 2.931, 25.751], [4.271, 5.04, 19.906], [2.154, 8.181, 25.752], [7.427, 9.907, 20.193], [2.124, 9.896, 21.843], [5.649, 2.006, 21.868], [7.409, 8.499, 23.941], [7.893, 3.915, 16.819], [5.65, 5.736, 25.705], [9.184, 9.882, 22.098], [3.892, 0.519, 23.739], [10.348, 4.984, 19.884], [5.655, 9.61, 24.223], [5.647, 2.929, 25.751], [3.7, 7.733, 20.442], [3.906, 8.495, 23.933], [8.814, 7.799, 13.576], [3.899, 1.779, 25.32], [0.586, 1.214, 18.343], [3.902, 3.243, 23.926], [5.661, 4.669, 22.046], [7.404, 7.028, 25.328], [0.407, 8.499, 23.931], [0.409, 5.776, 23.739], [7.397, 3.249, 23.932], [0.524, 0.949, 21.683], [0.407, 7.032, 25.322], [2.156, 9.617, 24.225], [3.909, 5.772, 23.742], [5.69, 8.729, 20.391], [5.645, 8.668, 18.218], [5.775, 7.224, 21.794], [7.4, 1.782, 25.322], [9.16, 8.178, 25.754], [2.184, 1.922, 22.168], [7.191, 2.151, 19.881], [2.043, 7.605, 18.196], [0.649, 2.404, 20.146], [4.093, 7.429, 16.806], [5.242, 3.225, 17.87], [1.246, 5.043, 14.987], [0.706, 7.8, 15.816], [1.638, 8.814, 13.921], [5.158, 4.391, 12.966], [5.743, 5.769, 17.105], [7.418, 1.925, 17.555], [8.34, 1.509, 15.359], [7.864, 3.633, 14.723], [6.822, 2.702, 12.979], [2.056, 2.474, 17.792], [7.938, 10.034, 17.4], [3.858, 1.22, 18.246], [0.641, 7.73, 20.587], [8.991, 9.271, 11.758], [7.985, 5.912, 17.931], [2.156, 10.325, 18.353], [3.539, 8.592, 14.958], [5.218, 9.716, 13.65], [1.756, 6.747, 13.223], [2.088, 4.329, 19.084], [8.226, 6.811, 15.802], [3.412, 4.936, 16.538], [9.035, 8.818, 15.864], [5.584, 0.552, 17.067], [10.386, 2.433, 14.043], [5.469, 3.798, 15.211]]}, "structure_after_r2SCAN": {"cell_angstrom": [10.5, 10.5, 31.0], "elements": "Si Si O O O Si O Si Si O O Si O O Si O O O O O O Si O O Si Si Si Si O O O Si O O O O Si O Si O O O O O Si O O O Si O O Si O Si O O Si O O O Si O Si O O O O O Si O Si O O O O Hf O Hf O Hf O O Hf O Hf Hf O O Hf O O O Hf O Hf O Hf O O O Hf O Hf O Hf Hf O Hf O O O O O O O O O O O O Hf O O O O Hf Hf O O Hf O O O Hf Hf Hf O Hf O O Hf O O O O O La O La O Gd Gd O Gd O Gd O O O Gd O La La O O La O La O O Gd O O O", "tags": "011011000100011110110110101111011001110111111100100100111010000011000100212111112222122221121212211111221112212111212121221212121222212221112211111111111111111111111111111111", "positions_angstrom": [[5.265, 9.789, 6.302], [7.516, 5.808, 9.374], [1.158, 5.715, 10.858], [4.364, 3.748, 6.707], [8.736, 5.499, 10.466], [2.328, 5.792, 12.026], [2.082, 4.79, 7.358], [4.171, 7.804, 8.315], [0.012, 1.104, 7.029], [9.73, 7.978, 17.876], [4.382, 6.175, 8.035], [0.307, 8.926, 6.037], [2.952, 1.602, 7.512], [6.483, 8.996, 15.483], [0.602, 7.332, 17.233], [1.013, 9.518, 11.687], [6.956, 0.169, 11.988], [5.263, 8.869, 7.68], [2.65, 4.464, 12.938], [10.246, 3.768, 11.556], [6.665, 4.502, 8.828], [5.029, 7.253, 10.974], [1.792, 2.93, 9.249], [0.81, 10.486, 6.141], [10.421, 2.371, 12.273], [8.231, 9.89, 6.274], [8.313, 6.471, 14.013], [4.981, 4.45, 16.525], [3.882, 6.154, 11.533], [1.236, 1.616, 11.836], [0.596, 0.721, 8.527], [7.396, 1.702, 11.793], [9.498, 5.305, 14.021], [3.448, 6.298, 5.666], [4.139, 8.991, 5.376], [3.781, 2.53, 19.812], [9.852, 1.174, 14.837], [7.292, 2.341, 10.314], [2.056, 1.378, 8.845], [0.56, 5.706, 17.038], [9.282, 8.258, 9.838], [0.095, 0.877, 16.223], [6.361, 6.653, 10.219], [3.125, 10.48, 12.724], [10.266, 4.921, 10.403], [10.068, 10.265, 14.043], [1.498, 8.148, 5.246], [10.365, 4.466, 8.834], [6.361, 9.752, 16.91], [6.758, 9.815, 5.616], [2.825, 8.132, 7.457], [6.079, 3.275, 9.723], [8.307, 6.558, 8.127], [2.994, 7.885, 5.849], [4.142, 8.079, 9.886], [2.71, 0.51, 10.047], [2.066, 0.235, 11.526], [8.932, 0.849, 6.666], [6.995, 5.647, 13.507], [9.318, 9.075, 5.348], [3.603, 5.219, 6.927], [0.397, 2.699, 6.918], [4.455, 2.186, 7.314], [5.073, 0.924, 6.476], [5.15, 3.773, 10.904], [9.061, 1.518, 11.995], [5.297, 2.321, 8.712], [10.45, 8.149, 7.456], [1.056, 3.74, 8.027], [5.451, 8.094, 12.245], [9.045, 8.014, 8.285], [8.076, 9.159, 7.707], [2.077, 5.927, 25.406], [4.077, 10.377, 19.762], [9.072, 5.927, 25.402], [9.102, 8.834, 20.182], [7.363, 4.785, 19.784], [3.982, 6.218, 21.313], [8.98, 7.365, 21.611], [7.279, 0.974, 21.364], [9.065, 3.117, 25.462], [2.071, 0.676, 25.412], [0.323, 1.968, 25.04], [0.327, 0.715, 23.456], [9.099, 3.416, 20.014], [9.079, 9.806, 23.942], [9.077, 0.678, 25.414], [0.322, 3.441, 23.654], [3.824, 7.217, 25.038], [9.054, 2.063, 21.486], [7.433, 7.538, 19.681], [5.574, 8.366, 25.465], [7.35, 6.181, 21.317], [5.57, 0.676, 25.398], [2.084, 9.126, 19.713], [7.332, 0.709, 23.456], [2.075, 4.554, 23.934], [9.044, 4.79, 21.828], [2.063, 5.456, 21.496], [9.31, 2.429, 18.235], [5.526, 3.587, 20.067], [5.576, 10.096, 21.832], [9.07, 4.552, 23.936], [7.31, 5.963, 23.456], [0.135, 6.159, 21.342], [3.776, 1.135, 21.407], [0.056, 10.404, 19.683], [5.567, 4.556, 23.938], [2.077, 3.119, 25.463], [4.201, 5.188, 19.645], [2.074, 8.369, 25.464], [7.341, 10.044, 19.972], [2.052, 10.06, 21.594], [5.57, 2.164, 21.595], [7.329, 8.687, 23.653], [7.908, 4.018, 16.602], [5.57, 5.924, 25.416], [9.11, 10.04, 21.828], [3.812, 0.707, 23.451], [10.271, 5.132, 19.642], [5.575, 9.798, 23.935], [5.567, 3.117, 25.463], [3.632, 7.886, 20.209], [3.825, 8.683, 23.645], [8.742, 7.897, 13.386], [3.819, 1.967, 25.032], [0.507, 1.324, 18.132], [3.821, 3.431, 23.637], [5.579, 4.831, 21.773], [7.324, 7.216, 25.04], [0.327, 8.687, 23.643], [0.329, 5.964, 23.451], [7.317, 3.437, 23.643], [0.444, 1.098, 21.423], [0.327, 7.22, 25.034], [2.076, 9.805, 23.936], [3.828, 5.96, 23.454], [5.614, 8.882, 20.162], [5.556, 8.821, 18.002], [5.699, 7.373, 21.534], [7.32, 1.97, 25.034], [9.079, 8.367, 25.466], [2.108, 2.069, 21.893], [7.151, 2.292, 19.67], [1.97, 7.673, 18.056], [0.58, 2.547, 19.91], [4.035, 7.463, 16.709], [5.255, 3.333, 17.742], [1.175, 5.045, 14.852], [0.659, 7.929, 15.693], [1.675, 8.903, 13.864], [5.067, 4.419, 12.897], [5.736, 5.851, 16.921], [7.359, 2.037, 17.34], [8.303, 1.523, 15.133], [7.878, 3.701, 14.502], [6.706, 2.677, 12.878], [1.958, 2.566, 17.527], [7.884, 10.158, 17.29], [3.788, 1.306, 17.956], [0.574, 7.901, 20.395], [9.091, 9.386, 11.667], [8.006, 6.001, 17.726], [2.061, 10.424, 18.148], [3.578, 8.724, 14.929], [5.262, 9.844, 13.575], [1.776, 6.803, 13.19], [2.029, 4.395, 18.899], [8.238, 6.873, 15.606], [3.4, 4.987, 16.394], [8.961, 8.947, 15.683], [5.531, 0.644, 16.733], [10.424, 2.512, 13.954], [5.467, 3.798, 15.107]]}, "run_times": ["melt and quench of 2 cells with the learned potential PET-MAD, 64 runs (174 atoms): 2,532 to 4,941 s each on 4 vCPUs (AMD EPYC, Intel Xeon).", "r²SCAN relaxation in VASP, 127 runs (174 atoms): 2,236 to 8,205 s each on 16 vCPUs (AMD EPYC, Intel Xeon).", "HSE06 single point in VASP, 4 runs (174 atoms): 1,864 to 2,504 s each on 16 vCPUs (AMD EPYC, Intel Xeon)."]}